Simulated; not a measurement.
{"formula": "MoNi2Ir", "space_group": "Pnma", "property": "plasma frequency and Fermi velocity", "method": {"name": "r²SCAN", "program": "The DFT code and BoltzTraP2 26.3.1", "known_error": "In our tests on 28 metals, its plasma frequencies missed the measured ones by 13% in the median and were mostly too high, most of all in the magnets Fe and FeSn, at 1.7 and 2.6 times the measured."}, "notes": ["BoltzTraP2 interpolated the bands from 448 irreducible k-points. The sums over the Fermi surface are at 300 K, without spin–orbit coupling. The plasma frequency is Drude's, unscreened. All electrons are taken to have one mean free path λ, which isn't calculated. Correlations that make electrons heavier are left out."], "values": {"plasma_frequency_eV": 3.11, "rms_fermi_velocity_1e5_m_per_s": 2.58, "resistivity_times_mean_free_path_1e-16_ohm_m2": 14.7, "lowest_plasma_frequency_eV": 2.57, "highest_plasma_frequency_eV": 3.45, "resistivity_times_mean_free_path_along_best_axis_1e-16_ohm_m2": 11.6, "resistivity_times_mean_free_path_along_worst_axis_1e-16_ohm_m2": 22.0}, "structure": {"cell": {"a": 9.198, "b": 4.22, "c": 5.193}, "sites": [["Mo", "4c", 0.0787, 0.25, 0.2502], ["Ni", "4c", 0.0834, 0.25, 0.7404], ["Ni", "4c", 0.3369, 0.25, 0.0058], ["Ir", "4c", 0.3315, 0.25, 0.5017]], "relaxed_in": "r²SCAN", "starting_structure": "a calculated one from the Alexandria database"}, "ground_state": {"method": "r²SCAN", "program": "dft", "energy_above_hull_meV_per_atom": 0, "magnetic_order": "none"}, "notes_on_the_results": {"notes": ["The plasma frequency is 3.45 eV along c, 3.24 along b and 2.57 along a, with a root mean square of 3.11. On their own k-mesh, these sums have 0.70 states per eV and atom at the Fermi level.", "The resistivity times λ is 11.6 × 10⁻¹⁶ Ω m² along c, 13.7 along b and 22.0 along a, with a harmonic mean of 14.7."]}, "run_times": {"this_property": ["r²SCAN single point with band energies, 5 runs (16 atoms, 252 k-points): from 12 s (bands at 180 k-points) to 41 s (bands at 320 k-points) on 16 vCPUs, summing to 2.2 min.", "BoltzTraP2, band interpolation and Boltzmann transport, 3 runs (16 atoms, 12 bands): from 4 s (75 irreducible k-points) to 4 s (448 irreducible k-points) on 4 vCPUs (Intel Xeon), summing to 12 s.", "Together these used 36 vCPU-minutes."]}}